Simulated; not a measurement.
{"formula": "BaSi2", "space_group": "P4_332", "property": "effective masses", "method": {"name": "r²SCAN without spin–orbit coupling or phonons, as the bare bands' conductivity masses, averaged over each edge's carriers at 300 K", "program": "The DFT code and BoltzTraP2 26.3.1"}, "notes": ["The distance to the next band is the least at one k-point, among the states within 0.1 eV of the edge.", "Coordinates of k are in the reciprocal axes of the conventional cell.", "The remaining notes are on the crystal's structure and ground state.", "A real form can lie above another if it is made at high pressure or temperature. DFT can also misrank two forms, as r²SCAN puts rutile above anatase, and hcp Co above bcc."], "caution": "Some of these results are doubtful; see the notes after them.", "values": {"electron_mass_mₑ": 0.78, "electron_density_of_states_mass_mₑ": 2.5, "effective_density_of_conduction_states_at_300_K_per_cm3": 1e+20, "conduction_bottom_at": "near k = (0.26, 0, 0)", "distance_to_the_next_conduction_band_eV": 0.52, "hole_mass_mₑ": 0.24, "hole_density_of_states_mass_mₑ": 0.75, "effective_density_of_valence_states_at_300_K_per_cm3": 1.6e+19, "valence_top_at": "near k = (0.26, 0, 0)", "distance_to_the_next_valence_band_eV": 0.4}, "structure": {"cell": {"a": 6.74}, "sites": [["Ba", "4a", 0.125, 0.125, 0.125], ["Si", "8c", 0.4178, 0.4178, 0.4178]], "relaxed_in": "r²SCAN", "starting_structure": "a calculated one from the Materials Project"}, "ground_state": {"method": "r²SCAN", "program": "dft", "energy_above_hull_meV_per_atom": 21, "magnetic_order": "none"}, "notes_on_the_results": {"notes": ["The gap of these bands, 0.18 eV, is well under HSE06's with spin–orbit coupling, 0.36, so a light band's mass is probably too light.", "The remaining notes are on the crystal's structure and ground state.", "The crystal lies 21 meV per atom above another structure of this formula, one from the Materials Project in space group Pnma.", "In r²SCAN, a gap as narrow as this crystal's is often half the real one, or less."], "on_the_method": {"known_error": "These bands' gap is far from HSE06's, which our tests don't cover, and a light band's mass can then be off by a factor of two or more."}}, "run_times": {"this_property": ["r²SCAN single point with band energies (12 atoms, 5×5×5 k-mesh, bands at 19 k-points): 14 s on 4 vCPUs (AMD EPYC).", "r²SCAN single point with band energies, 5 runs (12 atoms, 5×5×5 k-mesh): from 8 s (bands at 84 k-points) to 16 s (bands at 320 k-points) on 16 vCPUs (AMD EPYC), summing to 65 s.", "BoltzTraP2, band interpolation and Boltzmann transport (12 atoms, 5 bands, 491 irreducible k-points): 9 s on 4 vCPUs (Intel Xeon).", "Together these used 19 vCPU-minutes."]}}